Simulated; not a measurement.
{"formula": "Y3PdN", "space_group": "Cmcm", "property": "magnetic ground state among collinear orders", "method": {"name": "r²SCAN", "program": "dft", "known_error": "On metals with no moment on V to Ni or in an f shell in our tests, it told rightly whether a magnet has a net moment or is an antiferromagnet in 4 of 7, gave moments to 7 of 18 that have no magnetic order, and made weak magnets' moments several times too large. Its competing phases and elements may have used any of our builds. Put on one zero, their energies agreed within 0.13 meV per atom in nine of ten, but about one magnetic run in fifty ended in another state."}, "notes": ["The moments are spins alone, and a site's is that within a sphere whose radius is about 0.4 of its atom's shortest bond.", "A label such as Y1 counts that element's sites, in the structure's order.", "The polarisation is averaged over about 0.1 eV.", "r²SCAN can give a metal moments that are too large, or that the real one lacks, and can choose the wrong order."], "caution": "Some of these results are doubtful; see the notes after them.", "values": {"magnetic_order": "ferromagnetic", "kind_of_order_is_decided_in_this_method": false, "net_moment_μB_per_formula_unit": 0.57, "magnetisation_T": 0.063, "site_moments_μB": {"Y1": 0.08, "Y2": 0.04}, "spin_polarisation_at_fermi_level_percent": 40, "list_of_orders": [{"order": "parallel spins", "energy_meV_per_magnetic_atom": 0}, {"order": "no moments", "energy_meV_per_magnetic_atom": 36}]}, "structure": {"cell": {"a": 3.594, "b": 12.568, "c": 9.286}, "sites": [["Y", "4c", 0, 0.0609, 0.25], ["Y", "8f", 0, 0.3736, 0.0603], ["Pd", "4c", 0, 0.7469, 0.25], ["N", "4a", 0, 0, 0]], "relaxed_in": "r²SCAN", "starting_structure": "a calculated one from the Alexandria database"}, "ground_state": {"method": "r²SCAN", "program": "dft", "energy_above_hull_meV_per_atom": 77}, "notes_on_the_results": {"notes": ["A rougher run with slight opposed spins ended close enough in energy to parallel spins that those may not be the lowest, so the kind of order isn't decided.", "By their coarse meshes of k-points, the list's energies can be several meV off.", "The pairs that N bridges at over 140° are Y–N–Y at 4.89 Å (180°).", "This is the lowest state found from seven collinear starts. The list's distances and energies, per magnetic atom, are from rougher runs with fewer k-points, on the structure relaxed from parallel spins. With the two compared states relaxed and with the full k-points, the best other state lies 37 meV per magnetic atom higher. Most of the moment lies outside the spheres of the atoms that count as magnetic, so these energies aren't couplings between those atoms' spins. One rougher run, whose opposed spins are slight within the atomic spheres, ended 6.1 meV per magnetic atom above parallel spins, and isn't counted among the other states. So parallel spins may lead by less or not at all. The atoms that count as magnetic here are 1/3 of the Y."]}}